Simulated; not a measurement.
{"formula": "TiAuZnAl", "space_group": "Pmmm", "property": "magnetic ground state among collinear orders", "method": {"name": "r²SCAN", "program": "dft", "known_error": "On metals with no moment on V to Ni or in an f shell in our tests, it told rightly whether a magnet has a net moment or is an antiferromagnet in 4 of 7, gave moments to 7 of 18 that have no magnetic order, and made weak magnets' moments several times too large. Its competing phases and elements may have used any of our builds. Put on one zero, their energies agreed within 0.13 meV per atom in nine of ten, but about one magnetic run in fifty ended in another state."}, "notes": ["The moments are spins alone, and a site's is that within a sphere whose radius is about 0.4 of its atom's shortest bond.", "The values with spin–orbit coupling rest on a further run, with no atom moved and the spins started along c. All the others leave it out."], "caution": "Some of these results are doubtful; see the notes after them.", "values": {"magnetic_order": "antiferromagnetic", "kind_of_order_is_decided_in_this_method": true, "net_moment_μB_per_formula_unit": 0.0, "site_moments_μB": {"Ti": [0.59, -0.59], "Au": [0.06, -0.06]}, "with_spin_orbit": {"sizes_of_spin_moments_μB": {"Ti": 0.53}}, "without_it_on_the_same_k_points": {"sizes_of_spin_moments_μB": {"Ti": 0.57}}, "list_of_orders": [{"order": "the ground state's order (spins opposed in all of the Ti–Ti pairs at 3.87 Å)", "energy_meV_per_magnetic_atom": -8.2}, {"order": "no moments", "energy_meV_per_magnetic_atom": 0}]}, "structure": {"cell": {"a": 3.897, "b": 4, "c": 4.011}, "sites": [["Ti", "1a", 0, 0, 0], ["Au", "1g", 0, 0.5, 0.5], ["Zn", "1f", 0.5, 0.5, 0], ["Al", "1d", 0.5, 0, 0.5]], "relaxed_in": "r²SCAN", "starting_structure": "a calculated one from the Alexandria database"}, "ground_state": {"method": "r²SCAN", "program": "dft", "energy_above_hull_meV_per_atom": 28}, "notes_on_the_results": {"notes": ["By their coarse meshes of k-points, the list's energies can be several meV off.", "Spins are opposed in all of the Ti–Ti pairs at 3.90 Å and in none at 4.01 Å. The spins form alternating (100) layers, 3.9 Å apart. Only some starts reach its moments, and DFT often gives such a metal moments that the real one lacks, so this one's may not be real.", "This is the lowest state found from 11 collinear starts. The list's distances and energies, per Ti, are from rougher runs with fewer k-points, on the structure relaxed from parallel spins. With the two compared states relaxed and with the full k-points, this state lies 10.7 meV per Ti below the state without moments."]}}